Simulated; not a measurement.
{"material": "amorphous SiO₂/largely crystalline HfO₂ with an oxide layer of 75% Be and 25% In", "family": "dipole layers between amorphous silica and largely crystalline hafnia", "design": {"dopant": "In", "codopant": "Be", "share": 75}, "added_cations_1e14_per_cm2": {"Be": 5.44, "In": 1.81}, "method": "Learned potentials made this structure. NEP89 quenched the two films, and PET-MAD relaxed them, and then, with every mass set to 25 u, melted the middle of the stack at 5000 K, held it at 3200 K for 4.5 ps, cooled it to 1400 K in 9 ps and then to 100 K, and relaxed it. r²SCAN at 500 eV (PAW, Γ point, dipole correction) then relaxed it for up to 12 steps, towards 0.12 eV/Å. Atoms tagged 0 stayed where the potentials put them, and those tagged 2 moved as one body. The undoped stacks' and crystalline oxides' values were calculated beforehand in the DFT code, with the same PAW files. A threshold shift is the vacuum step of a blank, which is the same stack with a layer of HfO₂, less this stack's.", "check_against_measurements": "This method missed its check: for six elements, differences between mean shifts were 0.32 V off, where 0.25 was allowed and predicting no change gives 0.44. That supports a large change's direction, and not its size. The other quantities are unchecked. No measured shift was compared for Be. No measured shift was compared for In.", "limits": "There is no silicon channel, gate metal or fixed charge, and the layer was put at the interface by hand. The potentials have no explicit long-range electrostatics. PET-MAD's energies favour large dipoles more than r²SCAN's do, so it probably exaggerates differences between layers. The slab's free faces can set its gap. The melt's height is fixed by an assumed volume for each oxide, which the added thickness mostly repeats.", "note": "This is one small glass. Its step scatters from glass to glass by 0.6 to 1.2 V, depending on the layer, so only the mean of many is a prediction. A state's shares are as the DFT code divides it among the atoms, and another division would give other shares.", "zero_of_the_shifts": "The blank only adds HfO₂ to HfO₂, which should shift nothing, yet its vacuum step lies 0.26 ± 0.05 V from that of the stack with no layer, for an unknown cause. So the zero of these shifts is unsure by about that much, and those from the blank were mostly more negative than the measured ones.", "threshold_shift_of_all_cells_V": {"mean": 0.143, "standard_error": 0.076, "cells": 128, "mean_from_the_stack_with_no_layer": 0.407}, "r2SCAN": {"vacuum_step_hafnia_less_silica_eV": -1.007, "slab_gap_eV": 3.514, "highest_filled_state_shares": {"O": 0.95, "Si": 0.0, "Hf": 0.05, "Be": 0.0, "In": 0.0}, "lowest_empty_state_shares": {"O": 0.52, "Si": 0.04, "Hf": 0.04, "Be": 0.02, "In": 0.38}, "threshold_shift_V": 0.091, "largest_force_left_eV_per_angstrom": 0.111, "dopants": {"Be": {"effective_coordination_number": 3.43, "oxygen_bond_angstrom": 1.613, "share_of_its_oxygens_on_Si": 0.39, "share_of_its_oxygens_on_Hf": 0.78}, "In": {"effective_coordination_number": 4.42, "oxygen_bond_angstrom": 2.121, "share_of_its_oxygens_on_Si": 0.44, "share_of_its_oxygens_on_Hf": 0.67}}, "Si_O_Si_bridges": 42, "oxygens_on_one_Si": 12, "O_O_bonds": 0}, "structure_from_the_learned_potentials": {"cell_angstrom": [10.5, 10.5, 28.0], "elements": "O O O O O O O O O O Si O O Si O Si O Si Si Si O O Si O Si Si O O O O O O O O O Si Si Si Si O O O O Si Si Si Si O O O O O O Si O Si Si Si O Si Si O O O Si O O O O O O O O O Hf O O Hf O O O O Hf Hf O Hf Hf O O O O O O O Hf Hf Hf O O O Hf O O O O Hf O O O O O Hf Hf O O O O Hf O O O Hf Hf O O Hf Hf O O O Hf O Hf O O Hf Hf O Hf O Hf O O O O Be In O In O O Be O O Be O Be Be Be O O", "tags": "11111101011001100110110011000111111010000000110010101101010001010100000021221212222211112112111112211221111222121222221121212211222221111121221111111111111111111", "positions_angstrom": [[0.911, 2.163, 11.358], [1.514, 8.573, 14.216], [9.73, 10.233, 10.991], [1.544, 0.144, 9.867], [10.004, 4.098, 10.454], [5.361, 1.542, 12.901], [4.453, 9.65, 6.823], [8.01, 4.225, 16.699], [8.537, 1.467, 6.375], [8.946, 6.513, 11.105], [3.424, 5.046, 11.629], [7.376, 3.233, 5.062], [0.946, 4.693, 7.064], [4.107, 2.4, 12.35], [5.828, 0.112, 10.678], [6.876, 3.673, 8.985], [5.668, 2.308, 6.587], [6.206, 0.296, 12.253], [1.94, 0.927, 11.214], [7.638, 4.477, 6.103], [7.492, 4.7, 10.074], [6.974, 2.124, 9.475], [7.037, 1.801, 5.847], [3.736, 7.984, 8.882], [2.43, 2.629, 14.946], [10.474, 10.288, 9.569], [4.227, 7.091, 6.476], [0.634, 2.072, 6.655], [2.06, 8.692, 6.957], [5.981, 1.219, 16.069], [2.906, 2.69, 13.41], [3.976, 5.955, 10.44], [5.911, 9.431, 13.089], [1.787, 0.022, 12.54], [9.398, 9.051, 13.326], [10.15, 5.696, 7.087], [9.249, 10.447, 12.535], [1.544, 3.213, 7.393], [5.978, 0.838, 9.234], [6.539, 0.26, 5.47], [0.088, 8.867, 8.789], [5.784, 6.479, 8.452], [7.687, 3.846, 7.601], [4.573, 2.698, 7.713], [2.648, 9.404, 13.305], [4.844, 7.064, 9.662], [0.469, 8.68, 7.207], [9.09, 5.178, 5.962], [3.514, 8.556, 12.296], [5.279, 3.87, 8.627], [3.533, 9.985, 14.59], [10.352, 9.984, 6.431], [3.44, 1.51, 11.174], [10.038, 2.032, 14.666], [9.738, 0.863, 8.562], [0.979, 3.47, 10.435], [5.798, 6.813, 6.845], [9.038, 5.317, 10.045], [4.536, 1.378, 8.669], [9.944, 0.983, 6.961], [3.575, 8.362, 7.293], [3.266, 5.697, 13.113], [6.461, 5.6, 6.016], [5.202, 4.188, 14.682], [6.073, 9.755, 6.686], [4.525, 3.836, 11.749], [9.519, 5.755, 8.581], [6.605, 8.215, 6.534], [3.15, 3.108, 7.052], [6.627, 10.364, 8.102], [1.504, 2.949, 8.981], [10.481, 7.232, 6.69], [4.654, 1.279, 21.121], [5.439, 5.667, 17.008], [1.152, 8.0, 22.51], [1.15, 9.254, 20.927], [10.131, 7.764, 18.754], [6.401, 5.415, 21.41], [0.906, 2.685, 17.92], [1.154, 6.528, 21.123], [6.4, 4.041, 22.88], [8.148, 9.256, 20.928], [9.902, 5.417, 21.41], [4.654, 2.748, 22.512], [2.868, 8.089, 18.082], [1.685, 4.422, 17.699], [10.323, 1.095, 17.561], [9.2, 1.415, 15.908], [8.152, 6.531, 21.12], [0.267, 5.655, 16.867], [9.933, 1.179, 13.325], [1.155, 4.003, 20.93], [3.188, 6.934, 15.564], [6.16, 0.088, 19.185], [4.969, 6.116, 14.983], [1.208, 9.046, 18.92], [4.537, 9.251, 18.779], [2.904, 1.601, 22.938], [2.902, 4.042, 22.889], [7.639, 5.727, 14.1], [8.169, 8.468, 18.741], [9.897, 1.602, 22.938], [2.904, 6.852, 22.938], [6.575, 5.311, 19.366], [6.101, 7.753, 15.64], [9.044, 5.24, 15.352], [1.097, 1.754, 15.187], [6.401, 9.292, 22.886], [8.152, 1.284, 21.112], [4.652, 6.531, 21.119], [6.162, 7.998, 18.41], [9.9, 0.166, 21.411], [8.09, 4.085, 18.682], [6.401, 6.85, 22.937], [9.902, 6.852, 22.936], [4.658, 9.255, 20.925], [4.649, 4.003, 20.929], [2.902, 0.166, 21.41], [2.873, 10.322, 19.362], [8.207, 6.87, 17.404], [1.151, 1.279, 21.127], [4.749, 4.71, 18.794], [4.654, 8.0, 22.51], [10.226, 10.479, 19.255], [2.902, 9.293, 22.879], [8.152, 2.75, 22.506], [5.248, 3.12, 16.279], [8.674, 2.114, 18.452], [8.152, 4.008, 20.924], [6.406, 1.599, 22.935], [8.151, 8.001, 22.511], [9.9, 4.044, 22.882], [6.404, 0.163, 21.41], [9.706, 5.184, 19.153], [9.837, 3.633, 14.496], [2.674, 8.851, 16.154], [7.109, 1.057, 17.744], [1.109, 9.887, 17.018], [1.152, 2.752, 22.515], [6.11, 2.994, 18.209], [2.903, 5.414, 21.415], [9.897, 9.293, 22.883], [3.666, 1.89, 15.697], [3.678, 3.683, 17.462], [2.102, 4.137, 15.524], [4.468, 0.486, 15.71], [1.708, 5.936, 14.427], [5.599, 7.137, 13.294], [7.287, 6.489, 12.217], [5.774, 7.696, 10.854], [8.298, 9.965, 17.52], [10.463, 8.157, 13.907], [2.858, 5.328, 19.192], [4.247, 9.943, 16.897], [9.812, 6.346, 18.041], [7.756, 0.55, 12.42], [6.099, 8.362, 14.234], [6.517, 7.028, 17.117], [5.006, 8.224, 12.204], [10.327, 6.642, 14.291], [1.97, 4.539, 11.128]]}, "structure_after_r2SCAN": {"cell_angstrom": [10.5, 10.5, 28.0], "elements": "O O O O O O O O O O Si O O Si O Si O Si Si Si O O Si O Si Si O O O O O O O O O Si Si Si Si O O O O Si Si Si Si O O O O O O Si O Si Si Si O Si Si O O O Si O O O O O O O O O Hf O O Hf O O O O Hf Hf O Hf Hf O O O O O O O Hf Hf Hf O O O Hf O O O O Hf O O O O O Hf Hf O O O O Hf O O O Hf Hf O O Hf Hf O O O Hf O Hf O O Hf Hf O Hf O Hf O O O O Be In O In O O Be O O Be O Be Be Be O O", "tags": "11111101011001100110110011000111111010000000110010101101010001010100000021221212222211112112111112211221111222121222221121212211222221111121221111111111111111111", "positions_angstrom": [[0.97, 2.145, 11.352], [1.648, 8.408, 14.072], [9.736, 10.217, 10.962], [1.549, 0.154, 9.808], [9.994, 4.038, 10.43], [5.389, 1.464, 12.867], [4.453, 9.65, 6.823], [8.421, 4.122, 16.551], [8.537, 1.467, 6.375], [8.987, 6.471, 11.124], [3.415, 4.995, 11.628], [7.376, 3.233, 5.062], [0.946, 4.693, 7.064], [4.118, 2.314, 12.338], [5.863, 0.074, 10.651], [6.876, 3.673, 8.985], [5.668, 2.308, 6.587], [6.238, 0.224, 12.226], [1.964, 0.887, 11.177], [7.638, 4.477, 6.103], [7.497, 4.703, 10.078], [6.972, 2.126, 9.476], [7.037, 1.801, 5.847], [3.736, 7.984, 8.882], [2.44, 2.399, 14.942], [10.481, 10.288, 9.554], [4.227, 7.091, 6.476], [0.634, 2.072, 6.655], [2.06, 8.692, 6.957], [6.061, 0.999, 15.751], [2.901, 2.505, 13.402], [4.032, 5.933, 10.481], [5.934, 9.325, 12.993], [1.776, -0.071, 12.464], [9.543, 9.057, 13.316], [10.15, 5.696, 7.087], [9.301, 10.424, 12.516], [1.544, 3.213, 7.393], [5.978, 0.838, 9.234], [6.539, 0.26, 5.47], [0.088, 8.867, 8.789], [5.784, 6.479, 8.452], [7.687, 3.846, 7.601], [4.573, 2.698, 7.713], [2.696, 9.287, 13.131], [4.833, 7.048, 9.646], [0.469, 8.68, 7.207], [9.09, 5.178, 5.962], [3.545, 8.525, 12.045], [5.279, 3.87, 8.627], [3.653, 9.831, 14.375], [10.352, 9.984, 6.431], [3.476, 1.424, 11.146], [10.017, 2.081, 14.554], [9.738, 0.863, 8.562], [0.985, 3.452, 10.433], [5.798, 6.813, 6.845], [9.072, 5.295, 10.048], [4.536, 1.378, 8.669], [9.944, 0.983, 6.961], [3.575, 8.362, 7.293], [3.245, 5.555, 13.137], [6.461, 5.6, 6.016], [5.196, 3.92, 14.557], [6.073, 9.755, 6.686], [4.489, 3.754, 11.716], [9.519, 5.755, 8.581], [6.605, 8.215, 6.534], [3.15, 3.108, 7.052], [6.627, 10.364, 8.102], [1.504, 2.949, 8.981], [10.481, 7.232, 6.69], [5.016, 1.101, 20.848], [5.648, 5.504, 16.786], [1.514, 7.822, 22.238], [1.511, 9.076, 20.654], [10.389, 7.586, 18.528], [6.762, 5.237, 21.137], [1.052, 2.457, 17.768], [1.516, 6.35, 20.85], [6.762, 3.862, 22.608], [8.51, 9.078, 20.655], [10.263, 5.239, 21.137], [5.015, 2.57, 22.239], [3.143, 7.917, 17.882], [1.811, 4.232, 17.761], [10.536, 0.875, 17.255], [9.138, 1.421, 15.758], [8.513, 6.353, 20.847], [0.718, 5.633, 16.664], [9.931, 1.238, 13.209], [1.517, 3.824, 20.658], [3.371, 6.731, 15.437], [6.527, -0.116, 18.822], [5.099, 5.87, 14.78], [1.5, 8.876, 18.671], [4.85, 9.083, 18.507], [3.265, 1.422, 22.665], [3.263, 3.863, 22.616], [7.493, 5.532, 13.934], [8.464, 8.328, 18.417], [10.259, 1.424, 22.665], [3.265, 6.674, 22.665], [6.928, 5.066, 19.093], [6.243, 7.58, 15.452], [9.011, 5.335, 15.15], [1.028, 1.619, 15.154], [6.763, 9.114, 22.613], [8.514, 1.106, 20.839], [5.014, 6.352, 20.846], [6.478, 7.777, 18.18], [10.261, -0.012, 21.138], [8.436, 3.814, 18.46], [6.762, 6.671, 22.664], [10.263, 6.674, 22.663], [5.02, 9.077, 20.652], [5.011, 3.825, 20.656], [3.263, -0.012, 21.137], [3.211, 10.156, 19.092], [8.522, 6.747, 16.976], [1.512, 1.1, 20.854], [5.044, 4.578, 18.542], [5.015, 7.822, 22.237], [10.543, 10.315, 18.996], [3.264, 9.115, 22.606], [8.513, 2.572, 22.234], [5.229, 2.812, 16.12], [8.9, 1.855, 18.257], [8.514, 3.83, 20.652], [6.768, 1.421, 22.662], [8.513, 7.822, 22.238], [10.262, 3.865, 22.609], [6.766, -0.015, 21.137], [10.162, 4.938, 18.817], [9.972, 3.683, 14.36], [2.904, 8.632, 15.943], [7.401, 0.895, 17.305], [1.344, 9.687, 16.771], [1.513, 2.573, 22.242], [6.427, 2.791, 17.807], [3.264, 5.235, 21.142], [10.258, 9.115, 22.61], [3.63, 1.573, 15.67], [3.837, 3.409, 17.483], [2.252, 3.884, 15.576], [4.58, 0.256, 15.473], [1.706, 5.7, 14.599], [5.548, 7.033, 13.129], [7.201, 6.366, 12.024], [5.836, 7.692, 10.759], [8.669, 9.803, 17.185], [10.59, 8.081, 13.799], [3.194, 5.25, 19.006], [4.514, 9.682, 16.624], [10.18, 6.194, 17.763], [7.779, 0.455, 12.433], [6.118, 8.22, 14.091], [6.704, 6.878, 16.851], [5.034, 8.19, 12.084], [10.385, 6.582, 14.175], [1.963, 4.556, 11.071]]}, "run_times": ["melt and quench of 2 cells with the learned potential PET-MAD, 64 runs (161 atoms): 4,097 to 6,039 s each on 4 vCPUs (AMD EPYC).", "r²SCAN relaxation, 128 runs (161 atoms): 120 to 942 s each on 16 vCPUs (AMD EPYC, Intel Xeon).", "HSE06 single point, 4 runs (161 atoms): 430 to 622 s each on 16 vCPUs (AMD EPYC)."]}